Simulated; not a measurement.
{"reaction": "MnI2 → MnI + I", "what": "Loss of I from manganese diiodide as a radical, in the gas", "about": "Each species is calculated as one uncharged molecule in vacuum, in its lowest form found, whatever its form in a real solid, liquid or vapour. Molecules are chosen to fill series, and some have never been made.", "series": ["Loss of I from MI2 as a radical, in the gas", "Loss of X from MnX2 as a radical, in the gas", "Loss of I from MnIₙ as a radical, in the gas"], "method": {"program": "The DFT code, in Gaussian basis sets, with all electrons and scalar relativity (X2C).", "structures": "Shapes, conformers and spins were searched with the learned potential OrbMol-v2. The lowest few of each spin were then relaxed in PBE0-D3(BJ), which also gave the harmonic vibrations. That used x2c-TZVPPall on C and H, and the energies' basis on other atoms.", "energies": "Single points on those structures, each with a search for lower electronic states, in x2c-TZVPPall (quadruple zeta from K on) with added diffuse functions, and with no counterpoise correction. Open shells are unrestricted, and so is a singlet where that lowers it. Each species has the spin that is lowest in ωB97M-V, which is the main method. ωB97M(2) is a double hybrid. Its second-order term can fail badly for a partly filled d shell, above all in the first row.", "CCSD(T)": "On restricted Hartree–Fock orbitals, in x2c-TZVPPall, plus MP2's change on going to x2c-QZVPPall with added diffuse functions. Hf to Hg instead have cc-pwCVTZ-PP and cc-pwCVQZ-PP, with core potentials. The valence is correlated, with any shells just under it, and the rest is frozen. It isn't extrapolated to a complete basis.", "thermal_terms": "An ideal gas at 1 bar, of rigid rotors with PBE0-D3(BJ)'s unscaled harmonic vibrations. The entropy of modes under about 100 cm⁻¹ is damped by Grimme's formula. Only one conformer counts, so entropies and free energies of floppy molecules are rough. All the methods share these terms, and the spin–orbit shift.", "charges_and_bond_orders": "Intrinsic charges and spin populations come from the DFT code's own form of intrinsic atomic orbitals, and bond orders are Wiberg–Mayer indices in similar orbitals.", "spin_orbit_coupling": "Its shift is that of self-consistent two-component PBE0, in a triple-zeta basis with spin–orbit core potentials on heavy atoms. A light degenerate radical has its first-order lowering instead, and a free F, Cl or Br atom has its hydride's shift plus that lowering (an atom's from the DFT code's built-in PBE atom)."}, "check_against_measurements": "On 30 measured transition metals' bond enthalpies (nearly all to F, Cl or methyl, and none of them to Zr or Hf), ωB97M-V is off by a mean of 18 kJ/mol (4.8%), and passes the marks that were set beforehand. Its changes between like molecules are 23% off, and 47 of the 49 clear ones have the right sign. The other methods' mean errors are PBE0-D3(BJ) 3.7%, r²SCAN-D4 6.2%, ωB97M(2) 5.3%, CCSD(T) 3.8% on 25. CCSD(T)'s leaves out 1 case with a free Cu atom or opposed spins, withheld by a rule made after this check showed that such values can be far off.", "check_of_the_search": "Of 139 random reactions that were searched again, with 2.5 times the effort and other random starts, 0 of 263 species and 2 of 32 saddles came out over 4 kJ/mol lower. The largest fall in a barrier was 41 kJ/mol (13%). The reaction enthalpies moved by a mean of 0.1 kJ/mol (0.04%). That leaves out 1 whose repeat hadn't ended.", "products_less_reactants": {"enthalpy_at_298_K_kJ_per_mol": {"ωB97M-V": 311.3, "PBE0-D3(BJ)": 310.4, "r²SCAN-D4": 309.1, "ωB97M(2)": 311.4, "CCSD(T)": 310.7}, "agreement": "The 5 values agree on its sign. They span 2 kJ/mol, or 1% of ωB97M-V's.", "its_parts_kJ_per_mol": {"ωB97M-V electronic energy": 344.7, "spin–orbit shift": -31.7, "PBE0-D3(BJ) zero-point energy": -2.1, "heating to 298 K": 0.5}, "PBE0-D3(BJ)_entropy_at_298_K_J_per_mol_K": 127, "ωB97M-V_Gibbs_energy_at_1_bar_kJ_per_mol": {"298 K": 273, "500 K": 246, "700 K": 218}, "D3(BJ)_dispersion's_part_of_PBE0's_value_kJ_per_mol": 5.2}, "the_broken_bond_in_PBE0-D3(BJ)": {"ligand": "I", "distances_Å": {"Mn–I": 2.519}, "bond_order": 0.67, "relaxed_force_constant_N_per_m": 157, "ligand's_intrinsic_charge_e": -0.58, "ligand's_Bader_charge_e": -0.57, "electronic_energy_to_part_the_unrelaxed_fragments_kJ_per_mol": 344, "their_relaxation_afterwards_kJ_per_mol": {"the rest": -2, "the ligand": 0}}, "ceilings_on_the_rate": {"method": "A rough ceiling, as no path was searched: the equilibrium constant, times the rate at which the two products would rejoin if every collision of hard spheres 5 Å across did so, and at most kT/h. A barrier to rejoining, a change of spin or the need to line up makes the real rate lower, perhaps by powers of ten. It's the forward rate alone, in the high-pressure limit, so a small molecule at a reactor's pressure can be far slower, and a surface far faster. The rates aren't checked against measurements, and an error of 10 kJ/mol changes one 8-fold at 300 °C. The methods share their entropies, whose error can be tenfold too, and isn't in the spread.", "200 °C": {"log10_of_the_rate_per_s": {"ωB97M-V": -17.9, "PBE0-D3(BJ)": -17.8, "r²SCAN-D4": -17.6, "ωB97M(2)": -17.9, "CCSD(T)": -17.8}, "spread_across_methods_in_powers_of_ten": 0.3, "in_ωB97M-V": {"set_by": "the products' parting", "ΔH_kJ_per_mol": 311, "log10_of_the_prefactor_of_exp(−ΔH/RT)_per_s": 16.4}}, "300 °C": {"log10_of_the_rate_per_s": {"ωB97M-V": -11.9, "PBE0-D3(BJ)": -11.8, "r²SCAN-D4": -11.7, "ωB97M(2)": -11.9, "CCSD(T)": -11.8}, "spread_across_methods_in_powers_of_ten": 0.2, "in_ωB97M-V": {"set_by": "the products' parting", "ΔH_kJ_per_mol": 310, "log10_of_the_prefactor_of_exp(−ΔH/RT)_per_s": 16.4}}, "400 °C": {"log10_of_the_rate_per_s": {"ωB97M-V": -7.6, "PBE0-D3(BJ)": -7.6, "r²SCAN-D4": -7.5, "ωB97M(2)": -7.6, "CCSD(T)": -7.6}, "spread_across_methods_in_powers_of_ten": 0.2, "in_ωB97M-V": {"set_by": "the products' parting", "ΔH_kJ_per_mol": 310, "log10_of_the_prefactor_of_exp(−ΔH/RT)_per_s": 16.4}}}, "species": [{"species": "MnI2", "name": "manganese diiodide", "formula": "I2Mn", "spin": "sextet", "⟨S²⟩_in_ωB97M-V": 8.76, "spins_tried": ["doublet", "quartet", "sextet"], "starts_relaxed": {"by the learned potential": 22, "by DFT, until clearly higher": 9}, "in_PBE0-D3(BJ)": {"bonds_to_the_centre": [{"ligand": "I", "count": 2, "distances_Å": {"Mn–I": 2.519}, "bond_order": 0.67, "relaxed_force_constant_N_per_m": 157, "ligand's_intrinsic_charge_e": -0.58}], "angles_degrees": {"I–Mn–I": [180]}, "centre's_charge_e": {"intrinsic": 1.16, "Bader": 1.13}, "centre's_intrinsic_spin_population": 4.91, "dipole_moment_D": 0.01, "highest_filled_level_eV": -7.57, "orbital_gap_eV": 4.65, "zero_point_energy_kJ_per_mol": 3.5, "entropy_at_298_K_J_per_mol_K": 326, "strongest_harmonic_infrared_bands_[cm⁻¹,km/mol]": [[338, 93]], "atoms_Å": "Mn 0.000 0.000 0.000; I -2.122 0.516 1.256; I 2.119 -0.522 -1.258"}}, {"species": "MnI", "name": "manganese monoiodide", "formula": "IMn", "spin": "septet", "⟨S²⟩_in_ωB97M-V": 12.002, "spins_tried": ["singlet", "triplet", "quintet", "septet"], "electronic_energies_of_other_low_spins_over_this_one_kJ_per_mol": {"broken-symmetry quintet (a mixture of spins, with ⟨S²⟩ = 6.77 in ωB97M-V)": {"ωB97M-V": 21.3, "PBE0-D3(BJ)": 63.0, "r²SCAN-D4": 76.7, "ωB97M(2)": 52.8}}, "starts_relaxed": {"by the learned potential": 32, "by DFT, until clearly higher": 4}, "in_PBE0-D3(BJ)": {"bonds_to_the_centre": [{"ligand": "I", "count": 1, "distances_Å": {"Mn–I": 2.593}, "bond_order": 0.6, "relaxed_force_constant_N_per_m": 124, "ligand's_intrinsic_charge_e": -0.74}], "centre's_charge_e": {"intrinsic": 0.74, "Bader": 0.62}, "centre's_intrinsic_spin_population": 5.74, "dipole_moment_D": 2.94, "highest_filled_level_eV": -5.74, "orbital_gap_eV": 3.17, "zero_point_energy_kJ_per_mol": 1.4, "entropy_at_298_K_J_per_mol_K": 273, "strongest_harmonic_infrared_bands_[cm⁻¹,km/mol]": [[234, 38]], "atoms_Å": "Mn 0.000 0.000 0.000; I -1.497 -2.104 -0.239"}}, {"species": "I", "name": "iodine atom", "formula": "I", "smiles": "[I]", "spin": "doublet", "⟨S²⟩_in_ωB97M-V": 0.753}], "run_times": ["search over shapes, conformers and spins, with the learned potential OrbMol-v2, 2 runs (2 to 3 atoms): 8 to 18 s each on 4 vCPUs (AMD EPYC, Intel Xeon).", "PBE0-D3(BJ) relaxations and vibrations, in the DFT code, 3 runs (1 to 3 atoms): 6 to 3,023 s each on 4 vCPUs (AMD EPYC).", "single points in four functionals, with PBE0's charges and bond orders, in the DFT code, 4 runs (1 to 3 atoms): 7 to 156 s each on 4 vCPUs (AMD EPYC).", "PBE0 single points without and with spin–orbit coupling, in the DFT code, 3 runs (1 to 3 atoms): 4 to 52 s each on 4 vCPUs (AMD EPYC).", "CCSD(T) in a triple-zeta basis, and MP2 in a quadruple-zeta one, in the DFT code (3 atoms): 52 s on 8 vCPUs (AMD EPYC).", "CCSD(T) in a triple-zeta basis, and MP2 in a quadruple-zeta one, in the DFT code, 2 runs (1 to 2 atoms): 5 to 24 s each on 4 vCPUs (AMD EPYC).", "PBE0-D3(BJ) single points of the two unrelaxed fragments, in the DFT code (2 atoms): 12 s on 4 vCPUs (AMD EPYC)."]}